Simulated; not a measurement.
{"formula": "SrCoF6", "space_group": "R-3", "property": "band gap", "method": {"name": "HSE06, without phonons or spin–orbit coupling", "program": "dft", "known_error": "In our tests on 44 magnetic insulators of 3d metals, HSE06 missed the measured gap, mostly an edge of absorption, by 0.7 eV on average, and was usually too wide."}, "notes": ["The least direct gap is taken within one spin.", "Excitations within a partly filled d shell can absorb light far below this gap.", "Coordinates of k are in the reciprocal axes of the conventional cell.", "The remaining notes are on the crystal's structure and ground state.", "r²SCAN+U can choose the wrong magnetic order, or give one to a crystal that really has none."], "caution": "The crystal's structure or ground state is in some doubt; see the notes after the results.", "structure": {"cell": {"a": 5.166, "c": 14.229}, "sites": [["Sr", "3a", 0, 0, 0], ["Co", "3b", 0, 0, 0.5], ["F", "18f", 0.0287, 0.4145, 0.0944]], "relaxed_in": "r²SCAN+U (U = 2.3 eV on Co)", "starting_structure": "a calculated one from the Open Quantum Materials Database"}, "values": {"band_gap_eV": 3.72, "gap_type": "indirect", "valence_top_at": "zone-boundary point k = (0.5, 0, 0.5)", "conduction_bottom_at": "Γ", "least_direct_gap_eV": 3.86, "least_direct_gap_at": "zone-boundary point k = (0.5, 0, 0.5)", "sizes_of_the_largest_moments_within_atomic_spheres_μB": {"Co": 0.92}}, "ground_state": {"method": "r²SCAN+U", "program": "dft", "energy_above_hull_meV_per_atom": 38, "band_gap_eV": 2.11, "magnetic_order": "ferromagnetic", "kind_of_order_is_decided_in_this_method": false}, "notes_on_the_results": {"notes": ["Both edges belong to the minority spin.", "The remaining notes are on the crystal's structure and ground state.", "The crystal lies 38 meV per atom above another structure of this formula, one built by analogy with a form of SrNiF₆, in space group R-3m.", "The magnetic order is undecided, since the lowest states are too close to rank with confidence.", "The gap depends on the order: in r²SCAN+U and on the same k-points, another state, with opposed spins and no net moment, has a gap that is 0.15 eV wider."]}, "run_times": {"this_property": ["HSE06 single point (8 atoms, 4×4×4 k-mesh, spin-polarised): 14 s on 16 vCPUs (AMD EPYC)."]}}